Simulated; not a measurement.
{"formula": "HfPt9In2", "space_group": "P4/mmm", "property": "relaxed structure and formation energy", "method": {"name": "r²SCAN", "program": "our DFT code", "known_error": "On alloys and other crystals with few anions or none in our tests, it missed measured formation enthalpies by 0.05 eV per atom and volumes by 1.5% on average. Its competing phases and elements may have used any of our builds. Put on one zero, their energies agreed within 0.13 meV per atom in nine of ten, but about one magnetic run in fifty ended in another state."}, "notes": ["A learned potential took the relaxation's first steps, and DFT finished it. No distortion of lower symmetry was looked for, except any that an order of spins or orbitals brings, so the crystal may be unstable against one.", "The values with spin–orbit coupling rest on a further run, with no atom moved. All the others leave it out. In our tests on six compounds, our DFT code and VASP differed by 0.01 eV per atom on average in the coupling's effect on the formation energy.", "The hull is built from a list of measured and predicted phases of these elements, in the same method. Most of those were relaxed by a learned potential and then loosely by DFT, which in a few left the potential's cell as it was.", "In our tests the cohesive energies of 22 transition metals missed by 0.4 eV per atom on average, and a compound carries its elements' errors in proportion.", "The states at the Fermi level are averaged over about 0.1 eV.", "A label such as Pt1 counts that element's sites, in the structure's order.", "The formation energy is relative to hcp Hf, fcc Pt and tetragonal In.", "Our list of phases has no other structure of this formula, so none was compared."], "structure": {"cell": {"a": 4.015, "c": 12.01}, "sites": [["Hf", "1a", 0, 0, 0], ["Pt", "1c", 0.5, 0.5, 0], ["Pt", "2e", 0, 0.5, 0.5], ["Pt", "2h", 0.5, 0.5, 0.3323], ["Pt", "4i", 0, 0.5, 0.1631], ["In", "2g", 0, 0, 0.3349]], "relaxed_in": "r²SCAN", "before_relaxation": {"source": "a calculated one from the Alexandria database", "space_group": "P4/mmm", "cell": {"a": 4.043, "c": 12.118}, "sites": [["Hf", "1a", 0, 0, 0], ["Pt", "1c", 0.5, 0.5, 0], ["Pt", "2e", 0, 0.5, 0.5], ["Pt", "2h", 0.5, 0.5, 0.3318], ["Pt", "4i", 0, 0.5, 0.1622], ["In", "2g", 0, 0, 0.3342]]}}, "values": {"formation_energy_eV_per_atom": -0.703, "energy_above_hull_meV_per_atom": 0, "cohesive_energy_eV_per_atom": 5.89, "band_gap_eV": 0.0, "states_at_fermi_level_per_eV_per_atom": 0.58, "unenhanced_sommerfeld_coefficient_mJ_per_K2_per_mol_of_atoms": 1.37, "density_g_per_cm3": 18.56, "volume_Å3_per_atom": 16.14, "magnetic_order": "none", "formation_energy_with_spin_orbit_eV_per_atom": -0.671, "band_gap_with_spin_orbit_eV": 0.0, "states_at_fermi_level_with_spin_orbit_per_eV_per_atom": 0.53, "dimensions_of_bonding": 3, "is_polar": false, "nearest_neighbours_Å": {"Hf–Pt": 2.8, "Pt–Pt": 2.8, "Pt–In": 2.82}, "neighbours": {"Hf": "12 Pt (8 at 2.80 and 4 at 2.84 Å) [cuboctahedron]", "Pt1": "8 Pt at 2.80 Å and 4 Hf at 2.84 Å [cuboctahedron]", "Pt2": "4 In at 2.82 Å and 8 Pt at 2.84 Å [cuboctahedron]", "Pt3": "4 In at 2.84 Å and 8 Pt (4 at 2.84 and 4 at 2.86 Å) [cuboctahedron]", "Pt4": "2 Hf at 2.80 Å, 8 Pt (2 at 2.80, 4 at 2.84 and 2 at 2.86 Å) and 2 In at 2.88 Å [cuboctahedron]", "In": "12 Pt (4 at 2.82, 4 at 2.84 and 4 at 2.88 Å) [cuboctahedron]"}, "shortest_distances_of_other_pairs_Å": {"In–In": 3.97}, "lowest_mixture_of_other_formulas": [{"formula": "HfPt12In3", "space_group": "P4/mmm", "share_of_atoms": 0.667, "formation_energy_eV_per_atom": -0.635, "structure_is_from": "Alexandria"}, {"formula": "HfPt6In", "space_group": "P4/mmm", "share_of_atoms": 0.333, "formation_energy_eV_per_atom": -0.832, "structure_is_from": "Alexandria"}], "energy_above_that_mixture_meV_per_atom": -2}, "notes_on_the_results": {"notes": ["The relaxed crystal is itself among the listed phases, one from Alexandria.", "No lower state came from starting with parallel spins."]}, "run_times": {"relaxation_and_ground_state": ["The learned potential PET-MAD, first guess at the structure, which DFT may not use (12 atoms): 11 s on 4 vCPUs (Intel Xeon).", "Our DFT code, r²SCAN single point, 5 runs (12 atoms): from 12 s (144 k-points, light settings) to 25 s (432 k-points) on 4 vCPUs (AMD EPYC), summing to 93 s.", "Our DFT code, r²SCAN relaxation (12 atoms, 243 k-points, 5 steps): 10 s on 16 vCPUs (AMD EPYC).", "Our DFT code, r²SCAN single point with band energies (12 atoms, 256 k-points, bands at 115 k-points): 13 s on 16 vCPUs (AMD EPYC).", "Our DFT code, r²SCAN single point with density of states (12 atoms, 147 k-points, 1,176-point k-mesh for the density of states): 11 s on 16 vCPUs (AMD EPYC).", "Our DFT code, r²SCAN+SOC single point with density of states (12 atoms, 147 k-points, 1,176-point k-mesh for the density of states): 37 s on 16 vCPUs (AMD EPYC).", "Together these used 26 vCPU-minutes."]}}